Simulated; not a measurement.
{"formula": "CaNi2Si", "space_group": "P6_3/mmc", "property": "Bader charges", "method": {"name": "r²SCAN, with Bader's analysis of the density", "program": "our DFT code", "known_error": "In our tests on over 100 crystals, our DFT code's and VASP's mean charges of an element differed by 0.01 e in the median, and by about 0.3 e at most, in perchlorates, where our DFT code's match a calculation with all the electrons."}, "notes": ["A Bader charge is not an oxidation state: in a salt it's usually smaller, and in an alloy it also counts how the atoms share the space.", "Our own script averages the atoms' charges, and gives any maximum of the density on a bond between two like atoms of a non-metal or metalloid to those atoms.", "Electrons between the atoms, as in an electride, count as an atom's unless the density has a maximum there."], "values": {"mean_charges_e": {"Ca": 1.4, "Ni": -0.64, "Si": -0.11}, "mean_basin_volumes_Å3": {"Ca": 14.3, "Ni": 16.9, "Si": 18.8}}, "structure": {"cell": {"a": 3.958, "c": 9.858}, "sites": [["Ca", "2c", "1/3", "2/3", 0.25], ["Ni", "4f", "1/3", "2/3", 0.5385], ["Si", "2a", 0, 0, 0]], "relaxed_in": "r²SCAN", "starting_structure": "a measured one from the Crystallography Open Database"}, "ground_state": {"method": "r²SCAN", "program": "our DFT code", "energy_above_hull_meV_per_atom": 0, "magnetic_order": "none"}, "run_times": {"this_property": ["Our DFT code, r²SCAN single point with Bader charges (8 atoms, 735 k-points): 11 s on 4 vCPUs (AMD EPYC)."]}}